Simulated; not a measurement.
{"formula": "Ba8Bi10O27", "space_group": "R-3", "property": "relaxed structure and formation energy", "method": {"name": "r²SCAN", "program": "dft", "known_error": "On oxides and halides in our tests, it missed measured formation enthalpies by 0.07 eV per atom and volumes by 1% on average. Its competing phases and elements may have used one too. Put on one zero, their energies agreed within 0.13 meV per atom in nine of ten, but about one magnetic run in fifty ended in another state."}, "notes": ["A learned potential took the relaxation's first steps, and DFT finished it. No distortion of lower symmetry was looked for, except any that an order of spins or orbitals brings, so the crystal may be unstable against one.", "The hull is built from a list of measured and predicted phases of these elements, in the same method. Most of those were relaxed by a learned potential and then loosely by DFT, which in a few left the potential's cell as it was.", "Without spin–orbit coupling, which lowers free atoms of Tl, Pb, Bi and Po, the cohesive energy is too high.", "The states at the Fermi level are averaged over about 0.1 eV.", "A label such as Ba1 counts that element's sites, in the structure's order.", "The formation energy is relative to bcc Ba, rhombohedral Bi and O₂ molecules.", "Our list of phases has no other structure of this formula, so none was compared.", "The relaxed crystal is itself among the listed phases, one from the Materials Project."], "caution": "Some of these results are doubtful; see the notes after them.", "structure": {"cell": {"a": 10.747, "c": 22.488}, "sites": [["Ba", "6c", 0, 0, 0.1622], ["Ba", "18f", 0.0035, 0.341, 0.6074], ["Bi", "3a", 0, 0, 0], ["Bi", "3b", 0, 0, 0.5], ["Bi", "6c", 0, 0, 0.3418], ["Bi", "18f", 0.0006, 0.3311, 0.4443], ["O", "9d", 0.5, 0, 0.5], ["O", "18f", 0.0126, 0.8136, 0.2928], ["O", "18f", 0.0178, 0.1701, 0.0565], ["O", "18f", 0.0266, 0.5043, 0.8423], ["O", "18f", 0.0444, 0.8784, 0.5863]], "relaxed_in": "r²SCAN", "before_relaxation": {"source": "a calculated one from the Alexandria database", "space_group": "R-3", "cell": {"a": 10.876, "c": 22.773}, "sites": [["Ba", "6c", 0, 0, 0.1619], ["Ba", "18f", 0.0044, 0.3426, 0.6074], ["Bi", "3a", 0, 0, 0], ["Bi", "3b", 0, 0, 0.5], ["Bi", "6c", 0, 0, 0.3423], ["Bi", "18f", 0.0014, 0.3314, 0.4444], ["O", "9d", 0.5, 0, 0.5], ["O", "18f", 0.0114, 0.8151, 0.2932], ["O", "18f", 0.0176, 0.1717, 0.057], ["O", "18f", 0.0298, 0.5033, 0.8435], ["O", "18f", 0.0472, 0.8811, 0.5849]]}}, "values": {"formation_energy_eV_per_atom": -1.838, "energy_above_hull_meV_per_atom": 78, "cohesive_energy_eV_per_atom": 4.41, "band_gap_eV": 0.0, "states_at_fermi_level_per_eV_per_atom": 0.06, "unenhanced_sommerfeld_coefficient_mJ_per_K2_per_mol_of_atoms": 0.15, "density_g_per_cm3": 8.02, "volume_Å3_per_atom": 16.66, "magnetic_order": "none", "formation_energy_with_spin_orbit_eV_per_atom": -1.732, "band_gap_with_spin_orbit_eV": 0.0, "states_at_fermi_level_with_spin_orbit_per_eV_per_atom": 0.06, "dimensions_of_bonding": 3, "is_polar": false, "nearest_neighbours_Å": {"Bi–O": 2.15, "Ba–O": 2.75}, "neighbours": {"Ba1": "12 O (9 at 2.87 to 3.10 and 3 at 3.60 Å) [BaO₁₂ cuboctahedron]", "Ba2": "10 O at 2.75 to 3.23 Å [1 more O at 3.63 Å]", "Bi1": "6 O at 2.15 Å [BiO₆ octahedron]", "Bi2": "6 O at 2.51 Å", "Bi3": "6 O (3 at 2.28 and 3 at 2.35 Å) [BiO₆ octahedron, angles 75 to 100°]", "Bi4": "6 O at 2.16 to 2.24 Å [BiO₆ octahedron, angles 79 to 100°]", "O1 and O3": "2 Bi at 2.15 to 2.24 Å (171 to 180° apart) and 4 Ba at 2.90 to 3.20 Å", "O2": "2 Bi at 2.20 and 2.35 Å (161° apart) and 4 Ba at 2.75 to 3.60 Å", "O4": "2 Bi at 2.16 and 2.24 Å (162° apart) and 3 Ba (1 at 2.83, 1 at 2.87 and 1 at 3.23 Å)", "O5": "3 Bi (1 at 2.17, 1 at 2.28 and 1 at 2.51 Å) and 1 Ba at 2.79 Å"}, "shortest_distances_of_other_pairs_Å": {"Bi–Bi": 3.56, "Ba–Bi": 3.65}, "lowest_mixture_of_other_formulas": [{"formula": "BaBiO3", "space_group": "C2/m", "share_of_atoms": 0.889, "formation_energy_eV_per_atom": -1.995, "structure_is_from": "the Materials Project"}, {"formula": "Bi2O3", "space_group": "P2_1/c", "share_of_atoms": 0.111, "formation_energy_eV_per_atom": -1.284, "structure_is_from": "the Materials Project"}], "energy_above_that_mixture_meV_per_atom": 78}, "notes_on_the_results": {"notes": ["The values with spin–orbit coupling rest on a further run, with no atom moved. All the others leave it out. In our tests on four compounds of Pb, formation energies lay 0.12 eV per atom below measured enthalpies on average without the coupling, and 0.03 below with it. The coupling's change in the states at the Fermi level is only rough, above all near a band's edge, since its tetrahedra aren't corrected for the bands' curvature.", "Through its 12 O, Ba1 shares faces with 6 Ba and 8 Bi, and corners with 9 Ba. Through its 10 O, Ba2 shares faces with 4 Ba and 4 Bi, edges with 1 Ba and 4 Bi, and corners with 9 Ba and 1 Bi. Through its 6 O, each Bi shares faces with 0 to 8 Ba and 0 to 2 Bi, edges with 0 to 6 Ba, and corners with 0 to 6 Ba and 6 to 7 Bi (Bi–O–Bi 107 to 180°).", "No moments survive from a start with parallel spins.", "It has no gap, as the valence and conduction bands overlap, by at least 0.24 eV.", "With spin–orbit coupling it has no gap, as the valence and conduction bands overlap by at least 0.22 eV. Without it there is none, as they overlap by at least 0.24 eV. The two overlaps come from different k-points, so a change in them needn't all be the coupling's.", "Its bands, in r²SCAN, touch or overlap only slightly, and that functional can close a real gap."]}, "run_times": {"relaxation_and_ground_state": ["The learned potential PET-MAD, first guess at the structure, which DFT may not use (45 atoms): 13 s on 4 vCPUs (Intel Xeon).", "r²SCAN single point, 3 runs (45 atoms): from 18 s (3×3×3 k-mesh, light settings) to 53 s (16 k-points, spin-polarised) on 4 vCPUs, summing to 1.7 min.", "r²SCAN single point (45 atoms, 5×5×5 k-mesh): 22 s on 16 vCPUs (AMD EPYC).", "r²SCAN relaxation (45 atoms, 4×4×4 k-mesh, 10 steps): 45 s on 16 vCPUs (Intel Xeon).", "r²SCAN single point with band energies, 3 runs (45 atoms, 4×4×4 k-mesh): from 29 s (bands at 23 k-points) to 54 s (bands at 70 k-points) on 16 vCPUs (Intel Xeon), summing to 1.9 min.", "r²SCAN single point with density of states (45 atoms, 3×3×3 k-mesh, 6×6×6 k-mesh for the density of states): 63 s on 4 vCPUs (AMD EPYC 9R45).", "r²SCAN+SOC single point with density of states (45 atoms, 3×3×3 k-mesh, 6×6×6 k-mesh for the density of states): 6 s on one H100 GPU.", "r²SCAN+SOC single point with band energies (45 atoms, 3×3×3 k-mesh, bands at 8 k-points): 4 s on one H100 GPU.", "Together these used 60 vCPU-minutes and 10 s of an H100."]}}